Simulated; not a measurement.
{"formula": "In2PaNbO8", "space_group": "Cmmm", "property": "relaxed structure and formation energy", "method": {"name": "r²SCAN", "program": "dft", "known_error": "On compounds of Pa to Cm in our tests, with or without rVV10, it missed over 50 measured formation enthalpies by 0.07 to 0.08 eV per atom and 147 volumes by 2.2% on average. Its competing phases and elements may have used any of our builds. Put on one zero, their energies agreed within 0.13 meV per atom in nine of ten, but about one magnetic run in fifty ended in another state."}, "notes": ["A learned potential took the relaxation's first steps, and DFT finished it. No distortion of lower symmetry was looked for, except any that an order of spins or orbitals brings, so the crystal may be unstable against one.", "The values with spin–orbit coupling rest on a further run, with no atom moved. All the others leave it out. With Pa to Cm we haven't tested the coupling's effect on the formation energy against measurement, and it can differ much between functionals and between programs.", "The hull is built from a list of measured and predicted phases of these elements, in the same method. Most of those were relaxed by a learned potential and then loosely by DFT, which in a few left the potential's cell as it was.", "In our tests the cohesive energies of 22 transition metals missed by 0.4 eV per atom on average, and a compound carries its elements' errors in proportion.", "In our tests the cohesive energies of Th to Cm missed by up to 1 eV per atom.", "A label such as O1 counts that element's sites, in the structure's order.", "Our list of phases has no other structure of this formula, so none was compared.", "Few compounds of Pa have been made, so a missing competing phase is likelier than usual.", "Protactinium has no stable isotope, so this crystal is radioactive.", "Where empty 5f levels set the gap, that in r²SCAN can be far narrower than a hybrid functional's, and we haven't tested it against measurement.", "With spin–orbit coupling a gap in r²SCAN is usually too narrow, so it needn't be nearer the real one than the gap without."], "structure": {"cell": {"a": 6.847, "b": 6.957, "c": 6.664}, "sites": [["In", "4k", 0, 0, 0.2606], ["Pa", "2b", 0.5, 0, 0], ["Nb", "2c", 0.5, 0, 0.5], ["O", "4g", 0.1934, 0, 0], ["O", "4h", 0.211, 0, 0.5], ["O", "8n", 0, 0.3139, 0.2702]], "relaxed_in": "r²SCAN", "before_relaxation": {"source": "a calculated one from the Alexandria database", "space_group": "Cmmm", "cell": {"a": 6.941, "b": 7.084, "c": 6.701}, "sites": [["In", "4k", 0, 0, 0.2594], ["Pa", "2b", 0.5, 0, 0], ["Nb", "2c", 0.5, 0, 0.5], ["O", "4g", 0.1946, 0, 0], ["O", "4h", 0.2101, 0, 0.5], ["O", "8n", 0, 0.3151, 0.2677]]}}, "values": {"formation_energy_eV_per_atom": -2.731, "energy_above_hull_meV_per_atom": 32, "cohesive_energy_eV_per_atom": 6.09, "band_gap_eV": 3.16, "gap_is_direct": false, "least_direct_gap_eV": 3.19, "density_g_per_cm3": 7.13, "volume_Å3_per_atom": 13.23, "magnetic_order": "none", "formation_energy_with_spin_orbit_eV_per_atom": -2.739, "band_gap_with_spin_orbit_eV": 3.05, "least_direct_gap_with_spin_orbit_eV": 3.06, "dimensions_of_bonding": 3, "is_polar": false, "nearest_neighbours_Å": {"Nb–O": 1.98, "Pa–O": 2.1, "In–O": 2.15}, "neighbours": {"In": "6 O (2 at 2.15 and 4 at 2.18 Å) [InO₆ octahedron, angles 75 to 101°]", "Pa": "6 O (2 at 2.10 and 4 at 2.22 Å) [PaO₆ octahedron, angles 71 to 109°]", "Nb": "6 O (2 at 1.98 and 4 at 2.01 Å) [NbO₆ octahedron, angles 80 to 100°]", "O1": "1 Pa at 2.10 Å and 2 In at 2.18 Å", "O2": "1 Nb at 1.98 Å and 2 In at 2.15 Å", "O3": "1 Nb at 2.01 Å, 1 In at 2.18 Å and 1 Pa at 2.22 Å"}, "shortest_distances_of_other_pairs_Å": {"In–In": 3.19, "Pa–Nb": 3.33, "In–Nb": 3.78, "In–Pa": 3.84}, "lowest_mixture_of_other_formulas": [{"formula": "InNbO4", "space_group": "P2/c", "share_of_atoms": 0.5, "formation_energy_eV_per_atom": -2.51, "structure_is_from": "the Materials Project"}, {"formula": "Pa2O5", "space_group": "R-3m", "share_of_atoms": 0.292, "formation_energy_eV_per_atom": -3.848, "structure_is_from": "our own calculations"}, {"formula": "In2O3", "space_group": "Ia-3", "share_of_atoms": 0.208, "formation_energy_eV_per_atom": -1.851, "structure_is_from": "the Materials Project"}], "energy_above_that_mixture_meV_per_atom": 32}, "notes_on_the_results": {"notes": ["Through its 6 O, In shares edges with 2 In, and corners with 4 Pa and 4 Nb. Through its 6 O, Pa shares edges with 2 Nb, and corners with 8 In. Through its 6 O, Nb shares edges with 2 Pa, and corners with 8 In.", "The formation energy is relative to tetragonal In, tetragonal Pa, bcc Nb and O₂ molecules.", "No moments survive from a start with parallel spins.", "The band gap is indirect, from a point near k = (0, 0.18, 0.03) to the zone-boundary point k = (0, 1, 0.5). The least direct gap lies at Γ. Here k is in the reciprocal axes of the conventional cell."]}, "run_times": {"relaxation_and_ground_state": ["The learned potential PET-MAD, first guess at the structure, which DFT may not use (12 atoms): 10 s on 4 vCPUs (AMD EPYC).", "r²SCAN single point, 3 runs (12 atoms): from 6 s (32 k-points) to 12 s (256 k-points) on 4 vCPUs, summing to 25 s.", "r²SCAN relaxation (12 atoms, 72 k-points, 6 steps): 12 s on 4 vCPUs (Intel Xeon).", "r²SCAN single point with band energies, 3 runs (12 atoms, 72 k-points): from 8 s (bands at 24 k-points) to 10 s (bands at 92 k-points) on 4 vCPUs, summing to 27 s.", "r²SCAN+SOC single point with band energies (12 atoms, 32 k-points, bands at 12 k-points): 14 s on 4 vCPUs (Intel Xeon).", "r²SCAN+SOC single point with band energies (12 atoms, 32 k-points, with a search for the band edges over many further k-points): 7 s on 16 vCPUs (Intel Xeon).", "Together these used 7.7 vCPU-minutes."]}}